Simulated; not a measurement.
{"formula": "TiVInC", "space_group": "P-3m1", "property": "surface energy and work function", "of": {"face": "(1 0 -1 0)", "termination": "In (out of TiVIn), with TiV (out of TiVIn) at 0.89 Å and 2 C at 1.78 Å beneath it as cut"}, "method": {"name": "r²SCAN on a slab", "program": "dft", "known_error": "In our r²SCAN tests on four faces of Fe and Ni, work functions were 0.25 to 1.0 eV too low, and Fe's mean surface energy matched measurement; other magnets' are untested."}, "notes": ["The slab was started in the crystal's magnetic order, and no other was tried at the face.", "The surface stress is rough: in our test on one face of a metal, it went from 0.8 to 1.9 N/m with the mesh and the thickness.", "The cut isn't flat, but goes round some atoms.", "The cut breaks 14.1 Ti–Ti (2.87 to 3.08 Å), 14.1 V–V (2.69 to 3.08 Å), 9.4 In–In (3.08 Å), 4.7 Ti–C (2.11 Å), 4.7 Ti–In (3.01 Å), 4.7 V–C (2.04 Å) and 4.7 V–In (2.93 Å) bonds per nm², for the two new faces together.", "The slab is bare and stoichiometric. A learned potential (PET-OMat) chose its cut and starting positions, from which r²SCAN relaxed it. A reconstruction may have been missed, and no other thickness was tried."], "caution": "The crystal's structure or ground state is in some doubt; see the notes after the results.", "values": {"surface_energy_J_per_m2": 1.8, "work_function_eV": 4.13, "tensile_surface_stress_averaged_over_directions_N_per_m": 1.4, "outer_atoms_move_out_from_slab_middle_A": {"In": 0.02}}, "structure": {"cell": {"a": 3.08, "c": 13.773}, "sites": [["Ti", "2d", "1/3", "2/3", 0.0818], ["V", "2d", "1/3", "2/3", 0.4268], ["In", "2d", "1/3", "2/3", 0.742], ["C", "1a", 0, 0, 0], ["C", "1b", 0, 0, 0.5]], "relaxed_in": "r²SCAN", "starting_structure": "a calculated one, made by putting other elements into a structure from the Materials Project or the Crystallography Open Database and relaxing it with the learned potential PET-OMat", "slab": {"atoms": 64, "thickness_A": 10.7, "surface_cell": {"a": 3.08, "b": 27.55, "gamma": 90.0}}}, "ground_state": {"method": "r²SCAN", "program": "dft", "energy_above_hull_meV_per_atom": 5, "magnetic_order": "antiferromagnetic", "kind_of_order_is_decided_in_this_method": false}, "notes_on_the_results": {"notes": ["The remaining notes are on the crystal's structure and ground state.", "The magnetic order is undecided, since the lowest states are too close to rank with confidence. DFT often gives a metal weak moments that the real one lacks, so this one's may not be real."]}, "run_times": {"this_property": ["The learned potential PET-OMat, first guess at the structure, which DFT may not use (16 atoms): 7 s on 4 vCPUs (AMD EPYC).", "The learned potential PET-OMat, screening and relaxations of candidate slabs, 4 runs: from 45 s (at most 96 atoms, 1 face) to 4.2 min (at most 96 atoms, 10 faces) on 16 vCPUs (AMD EPYC), summing to 8.6 min.", "r²SCAN relaxation in a fixed cell, 4 runs (spin-polarised, cell with vacuum): from 48 s (16 atoms, 144 k-points, 4 steps) to 10 min (64 atoms, 24 k-points, 6 steps) on 16 vCPUs (Intel Xeon), summing to 16 min.", "r²SCAN single point, 7 runs (spin-polarised): from 36 s (16 atoms, 972 k-points) to 4.9 min (64 atoms, 36 k-points, cell with vacuum) on 16 vCPUs (Intel Xeon), summing to 18 min.", "Together these used 11 vCPU-hours.", "These runs were for 4 cuts of its faces together."]}}